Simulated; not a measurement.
{"material": "amorphous Fe₆₁Co₂₇B₁₂", "nominal_atomic_percent": {"B": 12.0, "Co": 27.0, "Fe": 61.0}, "how_its_cells_were_made": "The learned potential PET-OMat-S 1.0 cooled 4 melts of about 100 atoms (starting temperature 2600 to 2900 K) at 72 to 79 K/ps, with its pressure corrected to DFT's, to 45% of their starting temperature, and then to 300 K in a few ps. VASP, in r²SCAN at one k-point, with collinear spin from a ferromagnetic start, then relaxed each glass's atoms and volume at 0 K. So fast a quench leaves more disorder than a real glass has, and the composition may really crystallise or unmix.", "cell": "Number 2 of 4. One cell's values scatter about the glass's.", "atoms_in_the_cell": {"B": 12, "Co": 28, "Fe": 62}, "structure": {"method": "A learned potential's quench, relaxed in r²SCAN by VASP.", "cubic_cell_side_angstrom": 10.386, "positions_angstrom": {"B": [[1.08, 7.18, 1.31], [9.74, 3.77, 8.15], [0.96, 3.08, 5.51], [0.75, 8.75, 7.96], [7.68, 9.83, 7.31], [6.17, 7.79, 0.12], [8.67, 5.73, 0.31], [4.99, 1.53, 6.1], [5.97, 5.22, 4.84], [4.61, 9.11, 7.73], [4.48, 2.82, 3.08], [10.32, 8.05, 5.03]], "Co": [[5.2, 0.41, 0.13], [1.75, 6.87, 5.17], [4.59, 7.16, 8.67], [9.52, 6.87, 1.92], [3.97, 5.98, 4.91], [10.19, 1.47, 3.07], [8.24, 7.83, 0.02], [10.16, 7.31, 6.82], [4.43, 0.79, 8.05], [5.44, 8.04, 2.15], [2.15, 2.46, 3.81], [3.06, 2.81, 8.68], [6.35, 1.59, 4.57], [7.94, 5.89, 6.44], [1.43, 0.72, 1.55], [6.31, 7.87, 7.09], [6.84, 1.46, 7.46], [3.21, 4.46, 2.72], [4.58, 3.58, 4.92], [7.35, 1.66, 9.86], [5.13, 3.87, 1.31], [9.75, 9.86, 7.06], [5.03, 3.13, 7.34], [9.34, 3.53, 10.14], [0.41, 1.2, 5.51], [7.68, 5.83, 3.84], [9.19, 3.14, 6.28], [3.48, 10.18, 6.15]], "Fe": [[3.12, 7.15, 2.18], [2.54, 6.66, 10.11], [9.44, 1.6, 8.19], [9.84, 9.79, 4.21], [1.89, 6.91, 7.69], [1.49, 9.08, 5.96], [1.28, 4.8, 8.83], [6.84, 6.29, 9.09], [6.27, 9.41, 8.91], [1.08, 2.3, 9.89], [0.31, 5.04, 6.55], [7.77, 2.49, 1.66], [5.14, 5.79, 2.99], [7.07, 6.37, 1.56], [2.14, 4.61, 4.91], [9.81, 9.29, 1.44], [8.02, 8.24, 3.12], [0.23, 7.58, 9.7], [4.81, 6.16, 0.58], [3.69, 8.62, 4.2], [6.94, 3.62, 5.77], [3.82, 9.99, 2.1], [1.11, 8.24, 3.24], [0.38, 5.34, 0.5], [5.86, 9.93, 6.11], [8.41, 7.96, 8.06], [2.69, 8.94, 8.61], [8.93, 4.56, 2.18], [4.25, 8.64, 0.11], [1.94, 8.93, 0.78], [9.87, 6.2, 4.44], [8.28, 0.71, 5.65], [9.53, 1.25, 0.65], [3.34, 2.08, 1.47], [7.44, 3.8, 8.17], [0.9, 3.23, 1.75], [1.65, 0.62, 7.71], [6.97, 9.61, 1.12], [1.91, 0.08, 3.88], [0.54, 10.16, 9.61], [2.88, 4.21, 0.32], [5.16, 2.52, 9.78], [4.76, 4.76, 9.05], [8.42, 2.66, 4.05], [3.14, 4.9, 7.09], [1.07, 2.88, 7.45], [10.33, 3.88, 4.01], [1.22, 5.61, 2.78], [3.88, 7.7, 6.43], [8.2, 8.42, 5.57], [2.94, 2.23, 6.15], [5.74, 1.39, 2.11], [5.98, 7.39, 4.77], [7.08, 4.28, 0.14], [8.05, 0.42, 2.92], [2.95, 0.58, 9.97], [6.49, 3.84, 3.21], [8.55, 9.98, 9.43], [9.22, 5.69, 8.67], [4.14, 0.99, 4.14], [6.03, 9.7, 3.67], [5.57, 5.55, 6.85]]}}, "density": {"method": "The volume that VASP's r²SCAN gave after the learned potential's quench.", "known_error": "Against 31 measured amorphous metals it was 3% high on average, and its root-mean-square error in a change was 9%.", "g_per_cm3": 7.77}}